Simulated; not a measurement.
{"what": "Modifying a surface, as before an etch: O replaced by S, on a rearranged form of bare β-Ga₂O₃(010)", "coverage": "14 exchanges in the cell, which is 10.2 per nm², or 7 for each (1×1) cell of the unreconstructed face", "series": "The coverage changes, through 1, 4, 7, 10 and 14 in the cell.", "method": "Plane-wave PAW DFT in our DFT code, with a smooth cutoff centred on 570 eV, a Γ-centred 2×2 mesh, a dipole correction, and Gaussian smearing of 0.02 eV, extrapolated to zero. Slabs and gases were relaxed in r²SCAN+rVV10. RPBE, rev-vdW-DF2 and HSE06 are single points on the r²SCAN+rVV10 structures and lattice, and of those only rev-vdW-DF2 has dispersion. The cell keeps the untreated lattice, so a modified layer can be strained. Energies have no zero-point, thermal or spin–orbit terms, and none is a barrier. Each slab's energy had a search for lower electronic states, spin-polarised ones included (a lighter one in HSE06). Each gas is the lowest of a few shapes, in each functional's own lowest spin, which needn't be the measured ground state.", "starting_surface": "Ga₄₈O₇₂, over 137.4 Å². The slab was cut from the bulk crystal, with 6 planes, of which the lowest 2 are held. Its back is bare and relaxed. All that, and any count in its name, describes the surface as it was first made. A further search with nothing added, on learned potentials and then in DFT, found a rearranged form, which is the start here. Its energy against the first, in eV a cell, is -1.19 in r²SCAN+rVV10, -2.11 in RPBE and -1.30 in rev-vdW-DF2. Back bonds broken: 10 Ga–O. New ones: 14 Ga–O. Atoms other than H, N, O, S and halogens that lie over 1.2 Å from the first places that they best match: 4 Ga (up to 4.7 Å). Its top, from which heights count, lies 1.4 Å above the first form's. A real surface needn't have this form.", "search": "Basin hopping with short anneals, on the learned potentials PET-MAD-XS and PET-MAD-S (1.6), which have no spin, tried 23,284 structures, with the added atoms on the surface, in its bonds and beneath it. From the lowest, 200 more were tried on another learned potential. The lowest from a search that began on the surface as it was first made was a start and a candidate too. The surface's own atoms could move, but none was added or lost beyond the exchange, which fixes only the net composition. A structure didn't count if a molecule had come off, if two like added atoms had bonded, if one lay among the held atoms, or if it stood over 6 Å above the starting top. DFT calculated 21 of them and relaxed 17, with PET-MAD-S choosing the optimiser's steps. The lowest in this cell needn't be the real surface's form, nor one that it can reach.", "known_errors": "This surface's values haven't been checked against measurements. On elemental metals, r²SCAN+rVV10 overbound 14 measured adatoms by a mean 12% of their bonds (0.41 eV), and RPBE erred by 5%. Against nine measured enthalpies of reactions among main-group gases, the bare electronic energies were off by a mean 2% (0.16 eV) in r²SCAN+rVV10, 8% in RPBE, 5% in rev-vdW-DF2 and 2% in HSE06. Against four of tungsten's fluorides, which also lack spin–orbit coupling, r²SCAN+rVV10 overbound by a mean 7% (0.9 eV). Removal energies haven't been checked against measurements, and aren't etch rates. They can jump by several eV between coverages, with how well the hole heals. Of about 1,600 whose remaining atoms another calculation also reached, a fifth were over 10% lower with the rest in its lowest known form. RPBE's removal energies can be far below the others'. In one test each on Si, TiN and HfO₂, relaxing the slabs in RPBE at its own volume raised them by 1, 5 and 19% (up to 0.65 eV), which closed under a fifth of that difference. A second search, twice as hard and from another seed, ended over 0.05 eV a cell above or below the first in 3 of 78 plain overlayers, and in 33 of 76 rebuilt layers. Those 33 differed by a median 3% of the mean reaction energy (0.04 eV), and four by over 10%. On the same structures and one k-point, VASP differed from our DFT code by a mean 0.7% in both 173 reaction energies (0.01 eV) and 100 removal energies (0.03 eV). Lower structures can still have been missed. A rebuilt layer's shift of levels depends on the structure that its search ended in, which all the methods share. In 76 such layers a second search moved it by a mean 22% (0.24 eV) in r²SCAN+rVV10, and by up to 2 eV, with a change of sign. It moved 78 plain overlayers' shifts by a mean 4%, and seven of those by 0.05 to 0.5 eV.", "lowest_structure_in_r²SCAN+rVV10": "Back bonds broken in the cell, besides those of the atoms that were exchanged: 2. Added atoms that lie beneath a neighbour: 4. Atoms other than H, N, O, S and halogens that lie over 1.2 Å from the starting places that they best match: 3 Ga (up to 2.0 Å).", "reaction_energies_eV (negative is downhill)": [{"reaction": "O(surface) + H₂S(g) → S(surface) + H₂O(g)", "mean_from_the_starting_surface": {"r²SCAN+rVV10": -0.55, "RPBE": -0.48, "rev-vdW-DF2": -0.58, "HSE06": -0.58}, "methods_on_its_sign": "they agree", "mean_from_10_to_14_in_the_cell": {"r²SCAN+rVV10": 0.06, "RPBE": 0.02, "rev-vdW-DF2": -0.07, "HSE06": 0.01}}, {"reaction": "O(surface) + 1/2 S₂(g) → S(surface) + 1/2 O₂(g)", "mean_from_the_starting_surface": {"r²SCAN+rVV10": 1.12, "RPBE": 1.11, "rev-vdW-DF2": 1.07, "HSE06": 1.09}, "methods_on_its_sign": "they agree"}], "the_modified_layer": {"about": "All in r²SCAN+rVV10, as means over each group. For the surface's own atoms, two numbers are the values before and after the modification. Bonds are judged by distance. A back bond joins two of the starting surface's atoms, other than H and terminal groups, and counts as broken once it's 25% longer or another atom has gone into it. ICOHP (more negative for a stronger covalent bond, and not a bond energy) and the bond order ICOBI come from our DFT code's own, still provisional projection, and compare only between bonds of the same elements. Bader's charges are left out where their basins are in doubt. Löwdin's depend on the projection, and show only trends.", "added_atoms": [{"atoms": "7 S, bonded to 3 Ga", "height_over_those_Å": 1.05, "Bader_charge_e": -0.88, "Löwdin_charge_e": -0.19, "S–Ga": {"length_Å": 2.353, "range_Å": [2.24, 2.57], "ICOHP_eV": -4.76, "ICOBI": 0.7}}, {"atoms": "4 S, bonded to 3 Ga, with at least one of those over 0.6 Å above it", "height_over_those_Å": 0.36, "Bader_charge_e": -0.95, "Löwdin_charge_e": -0.18, "S–Ga": {"length_Å": 2.322, "range_Å": [2.19, 2.51], "ICOHP_eV": -5.01, "ICOBI": 0.67}}, {"atoms": "3 S, bonded to 2 Ga", "height_over_those_Å": 1.06, "Bader_charge_e": -0.86, "Löwdin_charge_e": -0.27, "S–Ga": {"length_Å": 2.211, "range_Å": [2.17, 2.29], "ICOHP_eV": -6.71, "ICOBI": 0.98}}], "lowest_and_highest_added_atom_over_the_starting_top_Å": [-2.49, 1.24], "mean_distance_to_the_nearest_like_added_atom_Å": {"S": 3.33}, "the_surface's_atoms": [{"atoms": "8 Ga, bonded to 1 S of the added atoms", "rise_Å": 0.01, "Bader_charge_e": [1.97, 1.84], "change_of_Löwdin_charge_e": -0.18, "back_bonds_an_atom": {"before": 4.8, "kept": 3.8, "lost_in_the_exchange": 1.0}, "kept_back_bonds": {"to": "O", "length_Å": [1.936, 1.927], "ICOHP_eV": [-5.05, -5.07], "ICOBI": [0.51, 0.513]}}, {"atoms": "4 Ga, bonded to 2 S of the added atoms", "rise_Å": 0.2, "Bader_charge_e": [1.96, 1.69], "change_of_Löwdin_charge_e": -0.34, "back_bonds_an_atom": {"before": 4.8, "kept": 2.5, "broken": 0.2, "lost_in_the_exchange": 2.0}, "kept_back_bonds": {"to": "O", "length_Å": [1.937, 1.926], "ICOHP_eV": [-4.8, -4.91], "ICOBI": [0.487, 0.514]}}, {"atoms": "5 Ga, bonded to 3 S of the added atoms", "rise_Å": 0.48, "Bader_charge_e": [1.92, 1.49], "change_of_Löwdin_charge_e": -0.56, "back_bonds_an_atom": {"before": 4.4, "kept": 1.4, "lost_in_the_exchange": 3.0}, "kept_back_bonds": {"to": "O", "length_Å": [1.968, 2.02], "ICOHP_eV": [-4.22, -3.97], "ICOBI": [0.445, 0.435]}}, {"atoms": "2 Ga, bonded to 4 S of the added atoms", "rise_Å": 0.78, "Bader_charge_e": [1.94, 1.41], "change_of_Löwdin_charge_e": -0.68, "back_bonds_an_atom": {"before": 4.5, "kept": 0.5, "broken": 0.5, "lost_in_the_exchange": 3.5}, "kept_back_bonds": {"to": "O", "length_Å": [1.883, 1.901], "ICOHP_eV": [-4.93, -4.76], "ICOBI": [0.521, 0.512]}}], "broken_back_bonds_in_the_cell": 2}, "levels_eV": {"about": "The edges are the highest filled and lowest empty levels on the mesh, from the vacuum over the top face. The whole slab's are often states of its untreated back, so the upper half's take only levels with a third or more of their weight above about the starting slab's middle, and can jump by 1 eV or more as a level crosses that share. They are a thin slab's, which may be surface states, and aren't the bulk's ionisation energy or electron affinity.", "edges": {"r²SCAN+rVV10": {"before": {"whole_slab": [-7.34, -5.38], "upper_half": [-7.34, -4.66]}, "after": {"whole_slab": [-6.74, -4.92], "upper_half": [-6.74, -3.89]}}, "HSE06": {"before": {"whole_slab": [-8.12, -5.04], "upper_half": [-8.12, -4.31]}, "after": {"whole_slab": [-7.17, -4.58], "upper_half": [-7.17, -3.59]}}}, "rise_of_the_vacuum_level_over_the_held_atoms'_potential": {"r²SCAN+rVV10": -0.35, "RPBE": -0.31, "rev-vdW-DF2": -0.44, "HSE06": -0.36}}, "other_structures": {"others_that_r²SCAN+rVV10_relaxed_to_within_0.01_to_0.2_eV_a_cell": 4, "some_with_other_sites_or_bonds (which needn't be the next lowest)": [{"r²SCAN+rVV10_energy_above_this_one_eV_a_cell": 0.1, "added_atoms": "5 S bonded to 2 Ga; 5 S bonded to 3 Ga; 4 S bonded to 3 Ga, with at least one of those over 0.6 Å above it. Broken bonds of the surface's own: 3."}]}, "structure": {"about": "Relaxed in r²SCAN+rVV10, in Cartesian Å, and without its 60 deepest atoms.", "cell": [[11.595, 0.0, 0.0], [-2.913, 11.854, 0.0], [0.0, 0.0, 27.0]], "added": ["S -1.16 7.09 12.40", "S 7.85 4.25 12.24", "S 6.42 7.41 12.14", "S 4.27 3.71 11.80", "S 4.64 9.75 10.66", "S 0.82 9.94 10.58", "S 9.06 10.18 10.55", "S 7.30 1.73 10.30", "S 1.68 1.96 10.29", "S 1.91 5.86 10.01", "S 10.19 0.15 8.78", "S -1.05 7.57 8.70", "S 4.50 0.28 8.69", "S 10.20 3.68 8.67"], "others": ["Ga 8.45 6.40 11.78", "Ga 5.77 5.28 11.56", "Ga -0.94 8.57 10.80", "Ga 8.33 3.93 9.99", "O 8.28 5.85 9.93", "Ga 3.13 3.82 9.89", "Ga -0.60 11.60 9.80", "O 5.51 5.96 9.78", "Ga 5.66 7.91 9.78", "Ga 5.17 11.56 9.59", "O 7.19 8.18 8.57", "Ga 8.03 9.89 8.51", "Ga 8.51 6.83 8.44", "Ga 0.32 5.17 8.44", "Ga 2.92 6.97 8.29", "Ga 5.66 4.91 8.28", "O 7.23 3.89 8.28", "O 4.13 3.89 8.26", "O 4.53 7.83 8.18", "Ga 1.61 9.93 8.14", "O 1.53 0.00 8.08", "Ga 6.99 1.91 8.06", "Ga 1.27 1.95 8.03", "O 1.54 8.10 7.94", "O 7.33 0.04 7.92", "O 1.53 3.83 7.91", "O 8.59 5.96 6.80", "O 8.68 9.82 6.75", "O 5.86 5.92 6.75", "O 2.92 5.96 6.72", "O 0.15 5.91 6.71", "Ga 10.04 1.03 6.69", "O 0.17 9.81 6.66", "O 8.51 2.13 6.66", "Ga 8.78 4.07 6.64", "Ga 4.31 1.10 6.63", "Ga 2.95 4.04 6.63", "O 2.81 9.94 6.63", "O 0.06 1.91 6.60", "O 5.92 9.72 6.59", "Ga -1.37 10.82 6.59", "Ga 5.61 7.83 6.59", "O 5.86 2.11 6.59", "O 2.73 2.06 6.58", "Ga 0.08 7.81 6.58", "Ga 4.42 10.76 6.52"]}, "run_times": ["r²SCAN+rVV10 relaxation of the starting surface in our DFT code, with other functionals' single points, 2 runs (120 atoms): 892 to 924 s each on 16 vCPUs (AMD EPYC, Intel Xeon 6975P-C).", "r²SCAN+rVV10 relaxations of a gas in our DFT code, with other functionals' single points, 4 runs (2 to 3 atoms): 143 to 800 s each on 8 vCPUs (AMD EPYC).", "relaxations with the treatment undone, on the learned potential PET-MAD-S (1.6): 190 s on 16 vCPUs (AMD EPYC 9755).", "HSE06 single points in our DFT code, from r²SCAN+rVV10's states, 2 runs (120 atoms): 2,064 to 2,570 s each on 32 vCPUs (AMD EPYC 9755, Intel Xeon).", "basin hopping on the learned potentials PET-MAD-XS and PET-MAD-S (1.6), 2 runs (120 atoms): 2,163 to 4,333 s each on 16 vCPUs (AMD EPYC, Intel Xeon).", "random changes to structures, with no calculation: 6 s on 4 vCPUs (AMD EPYC).", "relaxations with a learned potential, and not DFT (120 atoms): 28 s on one shared H100.", "r²SCAN+rVV10 relaxations of a coverage's candidates in our DFT code, with other functionals' single points (120 atoms): 2,391 s on 16 vCPUs (AMD EPYC)."]}